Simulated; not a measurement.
{"formula": "SrScPd2Al4", "space_group": "Amm2", "property": "optical response and colour of a metal", "method": {"name": "r²SCAN", "program": "dft", "known_error": "In our tests on 21 metals, its reflectance near 633 nm missed the measured one by 4 percentage points in the median, but by 19 to 28 in copper, TiN and AuAl₂, and in an earlier test by 38 in VN."}, "notes": ["The spectrum is that of independent particles, without local fields or spin–orbit coupling. The free electrons' damping isn't calculated, but taken as 0.1 eV. The transitions between bands are smeared by 0.1 eV, and their lifetimes, which would smooth peaks and dips, are left out.", "A reflectance is a flat surface's at normal incidence, and the colour is that of its mirror reflection in daylight. They and ε are means over polarisations. The film is free-standing and has that mean ε, and the sunlight is AM1.5G. The sphere is far smaller than the wavelength, and a value for a range is a mean over photon energy.", "The lowest plasmon is taken as the first energy at which ε₁ rises through zero with an ε₂ under 2, or under 5 if that zero is sharp. The strongest peak of energy loss can lie far higher. Over 8 eV ε₁ often grazes zero, so the plasmon can be many eV wide, and another zero could have counted. Its energy hasn't been tested against measurement."], "values": {"unscreened_plasma_energy_of_free_electrons_eV": 3.74, "least_unscreened_plasma_energy_over_polarisations_eV": 3.35, "polarisation_of_plasmon_and_onset": "along b", "lowest_plasmon_eV": 13.85, "interband_onset_eV": null, "reflectance_percent": {"450 nm": 53, "550 nm": 53, "633 nm": 54, "650 nm": 54}, "permittivity_at_633_nm": {"ε1": -1.4, "ε2": 18}, "interband_ε2": {"0.5 eV": 83, "0.75 eV": 40, "1 eV": 28, "1.25 eV": 21, "1.5 eV": 20, "2 eV": 18, "3 eV": 11, "5 eV": 6.3}, "plasmonic_quality_−ε1/ε2_at_633_nm": 0.07, "colour_CIELAB": {"L*": 78, "a*": 0, "b*": 0, "C*": 0}, "sunlight_absorbed_by_an_opaque_piece_percent": 41, "daylight_through_a_10_nm_film_percent": 25, "width_of_hyperbolic_range_eV": 0.0, "absorption_of_a_small_sphere_in_water_um2_per_um3": {"400 to 700 nm": 18, "700 to 1350 nm": 6.4}, "mean_interband_ε2_from_800_to_2500_nm": 34}, "structure": {"cell": {"a": 7.162, "b": 4.249, "c": 10.163}, "sites": [["Sr", "2a", 0, 0, 0], ["Sc", "2b", 0.5, 0, 0.1277], ["Pd", "2a", 0, 0, 0.2785], ["Pd", "2b", 0.5, 0, 0.8523], ["Al", "4c", 0.2076, 0, 0.714], ["Al", "4c", 0.3141, 0, 0.4078]], "relaxed_in": "r²SCAN", "starting_structure": "a calculated one from the Open Quantum Materials Database"}, "ground_state": {"method": "r²SCAN", "program": "dft", "energy_above_hull_meV_per_atom": 91, "magnetic_order": "none"}, "notes_on_the_results": {"notes": ["The free electrons' plasma energy is 3.74 eV (3.3 along a, 4.3 along b and 3.5 along c). The plasmon is given for light polarised along b, where the crystal conducts best. That polarisation's ε₁ first rises through zero at 3.58 eV, but with an ε₂ of 8.3 that is too damped to count as a plasmon. The lowest zero that is sharp, or has little loss, is the plasmon at 13.85 eV.", "For light polarised along b, the ε₂ of the transitions between bands is already over 1 at 0.3 eV, the lowest energy that is looked at, so no onset is given. A clear window, in which it stays under 1 just above the plasmon, is looked for only where the plasmon lies under 5 eV.", "At 633 nm, by axis, ε is 0.47 + 20i along a, −5.0 + 17i along b and 0.49 + 19i along c. Depending on the polarisation, it reflects 53% along a, 57% along b and 52% along c, a contrast of 5 points.", "The absorption of a small sphere of it in water has no strong, clear peak between 0.5 and 5 eV, but rises to 74 μm² per μm³ by 5 eV. The sphere's plasmon needs ε₁ near −3.5 and a small ε₂.", "From 1.20 eV to 2.37 eV, ε₁ is negative for one polarisation and positive for another, and that is the widest of several such stretches. But to count as hyperbolic it has to be larger in size than ε₂ in both, and no such range is 0.05 eV wide. Within that stretch it comes nearest at 1.80 eV, where ε is 2.2 + 18i along a, −5.1 + 20i along b and 0.45 + 21i along c."]}, "run_times": {"this_property": ["r²SCAN single point with independent-particle optics (8 atoms, 360 k-points, 102 bands, k·p interpolation between the k-points): 1.8 min on 4 vCPUs (AMD EPYC)."]}}